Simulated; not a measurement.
{"formula": "Mn5Si3O12", "space_group": "I4_1/a", "property": "relaxed structure and ground state", "method": {"name": "PBE+D3", "program": "dft", "in_general": "The crystal is relaxed with density functional theory in a plane-wave PAW code, using PBE+D3, with spin. That is PBE, a GGA functional, with the D3(BJ) correction for dispersion forces. DFT starts from a learned potential's guess (PET-MAD or PET-OMat) where that lies near the starting structure, and from the starting structure too where the guess goes far. A few collinear magnetic orders are tried wherever a moment survives, and the relaxation keeps the starting symmetry unless such an order lowers it. All this is at 0 K, for perfectly ordered crystals, without zero-point energy, spin–orbit coupling or a Hubbard U."}, "caution": "Some of these results are doubtful; see the notes after them.", "values": {"volume_Å3_per_atom": 10.35, "density_g_per_cm3": 4.42, "formation_energy_eV_per_atom": -2.075, "band_gap_eV": 0.68, "least_direct_gap_eV": 0.69, "magnetic_order": "antiferromagnetic", "net_spin_moment_μB_per_formula_unit": 0.0, "largest_atomic_spin_moment_μB": 4.27}, "structure": {"origin_choice": 2, "cell": {"a": 11.788, "c": 11.918}, "sites": [["Mn", "8c", 0, 0, 0], ["Mn", "8d", 0, 0, 0.5], ["Mn", "8e", 0, 0.25, 0.3726], ["Mn", "16f", 0.1266, 0.0006, 0.7517], ["Si", "4a", 0, 0.25, 0.125], ["Si", "4b", 0, 0.25, 0.625], ["Si", "16f", 0.1241, 0.4955, 0.7609], ["O", "16f", 0.0334, 0.0512, 0.328], ["O", "16f", 0.0354, 0.4402, 0.8546], ["O", "16f", 0.0467, 0.1518, 0.0385], ["O", "16f", 0.053, 0.3437, 0.5348], ["O", "16f", 0.1483, 0.0407, 0.5447], ["O", "16f", 0.1681, 0.4688, 0.0647]], "relaxed_in": "PBE+D3", "starting_structure": "a measured one from the Crystallography Open Database", "before_relaxation": {"space_group": "Ia-3d", "cell": {"a": 11.801}, "sites": [["Mn", "16a", 0, 0, 0], ["Mn", "24c", 0.125, 0, 0.25], ["Si", "24d", 0.375, 0, 0.25], ["O", "96h", 0.0362, 0.0516, 0.6569]]}}, "measured": ["Measured at 298 K, in space group Ia-3d: a = 11.801 Å (Arlt et al., Physics and Chemistry of Minerals, 1998; COD 9006585). That crystal was made under high pressure. The relaxed volume is 0.8% larger. The relaxed crystal is less symmetric than the measured one: its cell's shape differs by strains of up to 0.7%, and its atoms are displaced by up to 0.21 Å."], "notes_on_the_results": {"notes": ["Relaxed Mn₅Si₃O₁₂: space group I4_1/a, 80 atoms in the primitive cell, 10.35 Å³ per atom, 4.42 g/cm³", "The crystal began in space group Ia-3d with 80 atoms in the primitive cell, and lost some of that symmetry.", "Neighbours: Mn1 and Mn2 have 6 O at 1.89 to 2.17 Å [MnO₆ octahedron, uneven bonds, angles 86 to 94°]. Mn3 and Mn4 have 8 O at 2.20 to 2.52 Å. Si1, Si2 and Si3 have 4 O at 1.64 to 1.66 Å [SiO₄ tetrahedron, angles 99 to 117°]. O1 and O6 have 1 Si at 1.64 Å and 3 Mn at 2.16 to 2.44 Å. O2, O3, O4 and O5 have 1 Si at 1.64 to 1.66 Å and 3 Mn (1 at 1.89 to 1.99 and 2 at 2.30 to 2.52 Å). The shortest Mn–Si distance is 2.94 Å, Mn–Mn 3.28 Å and Si–Si 3.60 Å.", "Formation energy: −2.075 eV per atom, from antiferromagnetic γ-Mn (space group I4/mmm, not its usual form), Si (space group Fd-3m) and O₂ molecules.", "D3's coefficients for Mn aren't steady in this crystal. As its lengths go from 85% to 102%, their change moves D3's energy by 74 meV per atom, by the program s-dftd3. In our tests of HSE06+D3, crystals in which it moved by over 8 meV per atom typically came out 2% larger in volume than in r²SCAN+rVV10, and others 3% smaller. So this cell and its energy may be false.", "Magnetism: undecided, since the states that were compared may fill their orbitals differently. The results here are for the one that ends lowest, which is antiferromagnetic, with no net moment. Spins are opposed in all of the Mn2–Mn4 pairs at 3.28 Å and in all of the Mn1–Mn3 pairs at 3.29 Å. The moments within atomic spheres, whose radii are about 0.4 of each atom's shortest bond and so grow with it, are Mn2 ±3.15, Mn1 ±3.16, Mn4 ±4.19, Mn3 ±4.27, O6 ±0.06, O2 ±0.03, O1 ±0.06 μB.", "This is the lowest state found from 88 collinear starts. On the structure to which parallel spins first relaxed, rougher runs with fewer k-points give the states these energies in meV per Mn, by the share of Mn–Mn pairs that are opposed: 2/3 at 3.31 Å, half at 5.12 Å and 1/3 at 5.53 Å, −18.0; this order (2/3 at 3.31 Å, half at 5.12 Å and 2/3 at 5.53 Å), −17.7; 2/3 at 3.31 Å, none at 5.12 Å and 1/3 at 5.53 Å, −17.4; 2/3 at 3.31 Å, none at 5.12 Å and 2/3 at 5.53 Å, −17.0; all at 3.31 Å, none at 5.12 Å and none at 5.53 Å, −12.4; parallel, 0. With each relaxed and with the full k-points, this state lies 43 meV per Mn below parallel spins. The order that is lowest in the list ends 24 meV per Mn above this one. The list leaves out further states, from −16.8 up.", "This order ends lower than in the list, after a relaxation that shifts atoms by up to 0.20 Å.", "The starting symmetry leaves electrons in a partly filled degenerate level, which this order's lower symmetry splits. Parallel spins weren't found with it split alike, so the difference between the two isn't a coupling of spins alone, and isn't counted as one.", "Band gap (PBE+D3): 0.68 eV, indirect, from a point near k = (0.38, 0.12, 0.06) to Γ. At their nearest, the two edges' k-points lie 0.21 Å⁻¹ apart. The least direct gap is 0.69 eV, at Γ. Here k is in the reciprocal axes of the conventional cell."], "on_the_method": {"caveats": ["D3's coefficients for Mn aren't steady in this crystal. As its lengths go from 85% to 102%, their change moves D3's energy by 74 meV per atom, by the program s-dftd3. In our tests of HSE06+D3, crystals in which it moved by over 8 meV per atom typically came out 2% larger in volume than in r²SCAN+rVV10, and others 3% smaller. So this cell and its energy may be false.", "D3's coefficients change steeply with this crystal's size, which may have given it a false cell, energy, modulus or magnetic order."]}}, "run_times": {"this_calculation": ["The learned potential PET-OMat, first guess at the structure, which DFT may not use (80 atoms): 8 s on 4 vCPUs (Intel Xeon).", "PBE+D3 single point, 99 runs (spin-polarised): from 11 s to 3.0 min (both of those: 80 atoms, 3×3×3 k-mesh, light settings) on 16 vCPUs, summing to 80 min.", "PBE+D3 relaxation, 7 runs (80 atoms, spin-polarised): from 50 s (4×4×4 k-mesh, 6 steps) to 7.3 min (4×4×4 k-mesh, 12 steps) on 16 vCPUs, summing to 29 min.", "PBE+D3 single point with band energies, 2 runs (80 atoms, 4×4×4 k-mesh, spin-polarised): 3.7 min (bands at 40 k-points) and 4.4 min (bands at 78 k-points) on 16 vCPUs (AMD EPYC).", "s-dftd3, D3 dispersion energies at several volumes (80 atoms): 1 s on 4 vCPUs (AMD EPYC).", "Together these used 31 vCPU-hours."]}}